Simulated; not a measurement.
{"material": "amorphous SiO₂/largely crystalline HfO₂ with an oxide layer of 75% Sr and 25% Ge", "family": "dipole layers between amorphous silica and largely crystalline hafnia", "design": {"dopant": "Ge", "codopant": "Sr", "share": 75}, "added_cations_1e14_per_cm2": {"Ge": 1.81, "Sr": 5.44}, "method": "Learned potentials made this structure. NEP89 quenched the two films, and PET-MAD relaxed them, and then, with every mass set to 25 u, melted the middle of the stack at 5000 K, held it at 3200 K for 4.5 ps, cooled it to 1400 K in 9 ps and then to 100 K, and relaxed it. r²SCAN at 500 eV (PAW, Γ point, dipole correction) then relaxed it for up to 12 steps, towards 0.12 eV/Å. Atoms tagged 0 stayed where the potentials put them, and those tagged 2 moved as one body. The undoped stacks' and crystalline oxides' values were calculated beforehand in the DFT code, with the same PAW files. A threshold shift is the vacuum step of a blank, which is the same stack with a layer of HfO₂, less this stack's.", "check_against_measurements": "This method missed its check: for six elements, differences between mean shifts were 0.32 V off, where 0.25 was allowed and predicting no change gives 0.44. That supports a large change's direction, and not its size. The other quantities are unchecked. No measured shift was compared for Ge. Measured with Sr alone, in other stacks: the most negative of five caps of unknown dose (Kirsch et al., Applied Physics Letters, 2008), whose shifts were 0.25 to 0.6 V in size (Sivasubramani et al., VLSI Symposium 2007).", "limits": "There is no silicon channel, gate metal or fixed charge, and the layer was put at the interface by hand. The potentials have no explicit long-range electrostatics. PET-MAD's energies favour large dipoles more than r²SCAN's do, so it probably exaggerates differences between layers. The slab's free faces can set its gap. The melt's height is fixed by an assumed volume for each oxide, which the added thickness mostly repeats.", "note": "This is one small glass. Its step scatters from glass to glass by 0.6 to 1.2 V, depending on the layer, so only the mean of many is a prediction. A state's shares are as the DFT code divides it among the atoms, and another division would give other shares.", "zero_of_the_shifts": "The blank only adds HfO₂ to HfO₂, which should shift nothing, yet its vacuum step lies 0.26 ± 0.05 V from that of the stack with no layer, for an unknown cause. So the zero of these shifts is unsure by about that much, and those from the blank were mostly more negative than the measured ones.", "threshold_shift_of_all_cells_V": {"mean": -0.923, "standard_error": 0.083, "cells": 128, "mean_from_the_stack_with_no_layer": -0.659}, "r2SCAN": {"vacuum_step_hafnia_less_silica_eV": -0.204, "slab_gap_eV": 4.234, "highest_filled_state_shares": {"O": 0.95, "Si": 0.0, "Hf": 0.05, "Sr": 0.0, "Ge": 0.0}, "lowest_empty_state_shares": {"O": 0.63, "Si": 0.15, "Hf": 0.06, "Sr": 0.08, "Ge": 0.08}, "threshold_shift_V": -1.587, "largest_force_left_eV_per_angstrom": 0.103, "dopants": {"Ge": {"effective_coordination_number": 4.21, "oxygen_bond_angstrom": 1.78, "share_of_its_oxygens_on_Si": 0.5, "share_of_its_oxygens_on_Hf": 0.38}, "Sr": {"effective_coordination_number": 5.82, "oxygen_bond_angstrom": 2.55, "share_of_its_oxygens_on_Si": 0.44, "share_of_its_oxygens_on_Hf": 0.62}}, "Si_O_Si_bridges": 42, "oxygens_on_one_Si": 12, "O_O_bonds": 0}, "structure_from_the_learned_potentials": {"cell_angstrom": [10.5, 10.5, 29.0], "elements": "O O Si O Si O Si O O O O Si O Si O O Si O O O O O O Si O O O O Si O O O Si Si Si O O Si O O Si O Si O O Si Si O O Si O Si Si O Si Si O O O O O O O O O O O Si O O Si Si Hf O O Hf O Hf Hf O O O O O O Hf O Hf O O O O O Hf Hf O Hf Hf O O Hf Hf O O Hf Hf Hf O O Hf O Hf O O O O O O Hf Hf O O O Hf O Hf O O O O O O O O O O O O Hf O O O Hf Hf O Sr O Ge Sr Sr O O O Sr O O Sr Sr O O Ge O", "tags": "111000110001001010101111110011110111101001001100010100001011100110110101222222112212222211212222122111211211212111222212121211211121111121121121111111111111111111", "positions_angstrom": [[7.161, 2.868, 10.633], [3.535, 5.83, 9.968], [8.916, 5.193, 12.083], [10.055, 2.446, 8.99], [4.059, 4.326, 6.04], [10.076, 6.903, 7.831], [1.387, 7.657, 11.218], [5.061, 1.627, 15.086], [9.13, 8.247, 5.953], [6.52, 6.773, 7.794], [8.006, 0.011, 5.885], [5.027, 6.287, 10.502], [5.602, 4.932, 5.974], [1.937, 6.441, 5.732], [1.677, 7.375, 9.657], [5.473, 0.71, 6.622], [6.62, 3.25, 12.167], [7.048, 4.171, 8.026], [7.552, 4.503, 12.567], [9.766, 10.467, 7.738], [8.969, 0.563, 10.281], [5.522, 7.7, 9.86], [3.043, 3.398, 9.708], [3.684, 2.007, 9.283], [5.244, 2.414, 9.062], [8.556, 6.776, 11.998], [3.003, 5.303, 5.194], [2.064, 6.485, 7.357], [9.653, 0.359, 11.758], [1.04, 8.209, 14.235], [1.108, 4.697, 9.053], [7.819, 1.202, 15.632], [3.913, 1.186, 6.466], [8.864, 8.156, 11.237], [6.358, 3.587, 9.4], [5.066, 6.436, 12.139], [1.316, 6.416, 12.281], [9.46, 9.825, 6.248], [5.922, 5.023, 10.05], [7.665, 1.368, 8.079], [1.809, 9.397, 5.989], [8.083, 8.088, 9.822], [6.841, 5.403, 6.971], [6.835, 9.361, 7.998], [5.638, 9.006, 12.813], [0.119, 3.682, 9.906], [6.793, 7.977, 8.853], [0.389, 10.054, 5.464], [3.007, 0.001, 5.756], [5.402, 7.572, 13.398], [3.948, 2.685, 5.747], [2.764, 4.785, 8.938], [1.074, 7.456, 8.192], [0.328, 6.162, 5.427], [9.141, 1.09, 8.754], [9.542, 6.713, 6.305], [2.37, 2.129, 12.956], [3.537, 4.511, 7.52], [3.142, 1.145, 10.585], [6.902, 2.056, 13.279], [9.497, 4.61, 10.654], [3.166, 1.264, 7.912], [1.465, 8.93, 7.552], [0.939, 2.949, 11.099], [5.038, 3.373, 12.191], [2.218, 7.992, 5.227], [8.775, 9.48, 12.212], [6.611, 2.101, 14.922], [8.254, 5.712, 6.191], [0.789, 0.354, 11.432], [6.946, 0.243, 7.128], [1.815, 1.618, 11.539], [9.784, 8.741, 23.369], [2.78, 2.243, 21.8], [8.029, 4.647, 23.796], [8.033, 0.833, 22.281], [9.778, 2.246, 21.797], [4.531, 0.833, 22.284], [0.954, 0.151, 18.31], [7.946, 0.929, 20.182], [2.781, 7.491, 21.784], [1.032, 9.885, 23.801], [9.376, 6.602, 17.734], [8.035, 9.89, 23.802], [9.782, 4.964, 21.981], [6.283, 8.742, 23.373], [6.281, 10.218, 21.992], [1.034, 6.079, 22.264], [6.218, 0.558, 18.278], [8.094, 6.042, 20.163], [4.529, 9.889, 23.806], [4.103, 9.873, 16.598], [9.787, 7.492, 21.781], [2.783, 3.497, 23.382], [6.282, 3.5, 23.377], [8.03, 2.204, 23.753], [2.949, 2.497, 19.666], [9.78, 3.498, 23.379], [9.784, 10.218, 21.985], [2.373, 9.158, 18.893], [4.32, 10.135, 18.53], [6.311, 6.953, 19.536], [4.533, 2.202, 23.757], [10.171, 3.75, 16.658], [8.016, 7.098, 16.325], [1.032, 0.832, 22.279], [9.592, 7.38, 19.526], [1.663, 3.755, 18.803], [1.032, 7.443, 23.74], [1.6, 4.511, 16.914], [1.032, 4.641, 23.797], [8.133, 10.187, 18.504], [8.068, 9.001, 16.726], [0.952, 6.528, 20.052], [6.282, 4.965, 21.976], [8.035, 7.449, 23.735], [6.277, 2.244, 21.797], [2.784, 4.962, 21.983], [2.815, 7.193, 19.457], [8.033, 6.082, 22.262], [1.199, 0.355, 16.275], [4.534, 4.646, 23.798], [7.639, 3.204, 18.616], [2.782, 8.74, 23.372], [2.652, 6.194, 17.71], [8.456, 2.746, 16.892], [1.028, 2.198, 23.754], [4.481, 6.174, 20.172], [1.153, 1.232, 20.022], [4.787, 8.248, 18.877], [6.284, 7.494, 21.783], [1.462, 5.417, 14.97], [10.071, 9.274, 18.874], [3.007, 10.282, 14.126], [2.959, 1.214, 18.036], [7.694, 8.49, 19.506], [4.536, 7.448, 23.735], [9.404, 7.078, 14.849], [6.258, 2.126, 19.652], [2.782, 10.216, 21.988], [9.508, 1.147, 17.86], [4.472, 0.906, 20.191], [4.532, 6.08, 22.262], [3.126, 0.982, 15.832], [9.991, 4.979, 13.281], [3.207, 4.643, 12.921], [9.588, 1.224, 13.089], [2.602, 8.695, 13.604], [9.895, 3.369, 19.742], [9.494, 9.857, 14.867], [2.513, 8.664, 11.83], [3.809, 7.474, 14.075], [10.431, 8.274, 10.962], [0.356, 2.88, 14.25], [2.476, 3.038, 15.952], [7.032, 3.512, 15.638], [4.503, 7.354, 16.443], [4.772, 0.701, 12.643], [6.293, 7.094, 14.682], [4.7, 3.354, 19.408], [0.376, 6.462, 14.045], [6.517, 6.524, 17.602]]}, "structure_after_r2SCAN": {"cell_angstrom": [10.5, 10.5, 29.0], "elements": "O O Si O Si O Si O O O O Si O Si O O Si O O O O O O Si O O O O Si O O O Si Si Si O O Si O O Si O Si O O Si Si O O Si O Si Si O Si Si O O O O O O O O O O O Si O O Si Si Hf O O Hf O Hf Hf O O O O O O Hf O Hf O O O O O Hf Hf O Hf Hf O O Hf Hf O O Hf Hf Hf O O Hf O Hf O O O O O O Hf Hf O O O Hf O Hf O O O O O O O O O O O O Hf O O O Hf Hf O Sr O Ge Sr Sr O O O Sr O O Sr Sr O O Ge O", "tags": "111000110001001010101111110011110111101001001100010100001011100110110101222222112212222211212222122111211211212111222212121211211121111121121121111111111111111111", "positions_angstrom": [[7.181, 2.757, 10.51], [3.512, 5.892, 9.848], [8.742, 5.042, 12.001], [10.055, 2.446, 8.99], [4.059, 4.326, 6.04], [10.076, 6.903, 7.831], [1.411, 7.296, 11.268], [4.95, 1.249, 14.861], [9.13, 8.247, 5.953], [6.52, 6.773, 7.794], [8.006, 0.011, 5.885], [5.004, 6.225, 10.45], [5.602, 4.932, 5.974], [1.937, 6.441, 5.732], [1.56, 7.403, 9.672], [5.473, 0.71, 6.622], [6.605, 2.938, 12.059], [7.048, 4.171, 8.026], [7.54, 4.149, 12.584], [9.766, 10.467, 7.738], [8.912, 0.513, 10.246], [5.559, 7.662, 9.888], [3.062, 3.401, 9.739], [3.669, 2.0, 9.28], [5.22, 2.377, 8.994], [8.103, 6.542, 11.866], [3.003, 5.303, 5.194], [2.064, 6.485, 7.357], [9.613, 0.184, 11.681], [1.064, 7.858, 14.213], [1.105, 4.668, 9.077], [7.65, 0.703, 15.421], [3.913, 1.186, 6.466], [8.773, 7.875, 11.233], [6.339, 3.53, 9.353], [5.028, 6.236, 12.074], [1.584, 6.028, 12.264], [9.46, 9.825, 6.248], [5.853, 4.933, 10.012], [7.665, 1.368, 8.079], [1.809, 9.397, 5.989], [8.158, 8.015, 9.734], [6.841, 5.403, 6.971], [6.835, 9.361, 7.998], [5.696, 8.751, 12.796], [0.101, 3.657, 9.92], [6.793, 7.977, 8.853], [0.389, 10.054, 5.464], [3.007, 0.001, 5.756], [5.407, 7.309, 13.331], [3.948, 2.685, 5.747], [2.755, 4.765, 8.931], [1.074, 7.456, 8.192], [0.328, 6.162, 5.427], [9.141, 1.09, 8.754], [9.542, 6.713, 6.305], [2.311, 1.902, 12.892], [3.537, 4.511, 7.52], [3.077, 1.071, 10.5], [6.838, 1.643, 13.058], [9.404, 4.55, 10.571], [3.166, 1.264, 7.912], [1.465, 8.93, 7.552], [0.886, 2.846, 11.095], [5.029, 3.074, 12.037], [2.218, 7.992, 5.227], [8.785, 9.277, 12.068], [6.512, 1.652, 14.705], [8.254, 5.712, 6.191], [0.735, 0.191, 11.288], [6.946, 0.243, 7.128], [1.744, 1.468, 11.464], [9.627, 8.111, 23.12], [2.623, 1.614, 21.551], [7.872, 4.018, 23.546], [7.875, 0.204, 22.031], [9.621, 1.616, 21.548], [4.374, 0.204, 22.034], [0.825, -0.43, 18.083], [7.812, 0.369, 19.94], [2.623, 6.862, 21.534], [0.875, 9.256, 23.552], [9.284, 6.069, 17.472], [7.878, 9.26, 23.552], [9.625, 4.335, 21.732], [6.125, 8.113, 23.124], [6.123, 9.589, 21.742], [0.876, 5.45, 22.014], [6.078, -0.015, 18.049], [7.947, 5.453, 19.904], [4.371, 9.26, 23.557], [3.969, 9.395, 16.346], [9.63, 6.862, 21.532], [2.625, 2.868, 23.132], [6.124, 2.871, 23.127], [7.872, 1.574, 23.503], [2.81, 1.934, 19.458], [9.623, 2.868, 23.13], [9.626, 9.589, 21.736], [2.241, 8.609, 18.652], [4.182, 9.582, 18.279], [6.182, 6.389, 19.311], [4.376, 1.572, 23.508], [10.041, 3.244, 16.468], [7.9, 6.642, 16.089], [0.875, 0.203, 22.03], [9.451, 6.797, 19.283], [1.502, 3.21, 18.648], [0.875, 6.814, 23.49], [1.457, 4.051, 16.814], [0.875, 4.012, 23.548], [8.002, 9.62, 18.292], [7.923, 8.523, 16.513], [0.811, 5.959, 19.804], [6.125, 4.336, 21.726], [7.878, 6.82, 23.485], [6.12, 1.615, 21.547], [2.626, 4.332, 21.734], [2.681, 6.665, 19.282], [7.875, 5.453, 22.012], [1.1, -0.13, 16.067], [4.376, 4.017, 23.548], [7.487, 2.625, 18.382], [2.624, 8.111, 23.122], [2.541, 5.673, 17.535], [8.339, 2.226, 16.674], [0.87, 1.569, 23.504], [4.34, 5.601, 19.923], [0.989, 0.647, 19.778], [4.653, 7.701, 18.658], [6.127, 6.865, 21.533], [1.356, 5.032, 14.888], [9.936, 8.702, 18.634], [2.91, 10.028, 13.925], [2.824, 0.687, 17.826], [7.567, 7.926, 19.296], [4.378, 6.819, 23.485], [9.364, 6.812, 14.685], [6.104, 1.543, 19.411], [2.625, 9.587, 21.738], [9.368, 0.585, 17.594], [4.32, 0.325, 19.951], [4.375, 5.451, 22.013], [3.005, 0.588, 15.676], [9.927, 4.877, 13.085], [3.282, 4.306, 12.974], [9.557, 0.994, 13.038], [2.592, 8.392, 13.566], [9.739, 2.685, 19.508], [9.457, 9.51, 14.782], [2.463, 8.412, 11.808], [3.832, 7.222, 14.017], [10.335, 7.579, 11.333], [0.26, 2.73, 14.053], [2.374, 2.642, 15.814], [6.972, 3.058, 15.401], [4.388, 6.806, 16.317], [4.682, 0.371, 12.463], [6.281, 6.685, 14.553], [4.551, 2.77, 19.144], [0.373, 6.176, 13.975], [6.419, 6.006, 17.372]]}, "run_times": ["melt and quench of 2 cells with the learned potential PET-MAD, 64 runs (162 atoms): 2,434 to 6,188 s each on 4 vCPUs (AMD EPYC, Intel Xeon).", "r²SCAN relaxation, 128 runs (162 atoms): 106 to 1,242 s each on 16 vCPUs (AMD EPYC, Intel Xeon).", "HSE06 single point, 4 runs (162 atoms): 413 to 866 s each on 16 vCPUs (AMD EPYC, Intel Xeon)."]}